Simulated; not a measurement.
{"formula": "Na2Pb3NpSe6", "space_group": "C2/m", "property": "refractive index and optical absorption", "method": {"name": "r²SCAN+rVV10 by independent particles, moved to HSE06's gap, without excitons, local fields, phonons or spin–orbit coupling", "program": "dft", "known_error": "We have no test on magnets, and in our tests on 54 other crystals with direct gaps over 1.2 eV, it missed the refractive index measured below the gap by 3% on average."}, "notes": ["In a magnet one shift for all transitions is crude, and those within an ion's own shell, which colour many such crystals, are missing. With Pb and Np, spin–orbit coupling could lower the edge by anything from almost nothing to about 1.2 eV, and no value from this spectrum is corrected for that. If p, d or f levels of Pb and Np form a band edge, spin–orbit coupling mixes them, which can brighten a weak or forbidden transition, though not one that parity forbids. r²SCAN+rVV10 misplaces the f levels of Np, so the transitions from or to them are unreliable.", "Spin–orbit coupling, which is left out, splits a partly filled f shell, and may change the gap and this spectrum markedly.", "The onsets share the error of HSE06's gap. We have no test on such magnets, and in our tests on four magnetic dioxides of actinides HSE06 missed the measured gap by 0.3 eV on average.", "The remaining notes are on the crystal's structure and ground state.", "A partly filled 5f shell has several states in r²SCAN, and a calculation can end in one that is up to 0.1 eV per atom above the lowest, with another gap and another ranking of the magnetic orders.", "The ground state's moments on neptunium are the spins alone, without the orbital moments that spin–orbit coupling brings. The real moments on neptunium, and their order, may be quite different, or they may vanish.", "r²SCAN puts the filled 5f levels of neptunium too high and the empty ones too low, so the real gap may be much wider than r²SCAN's.", "With spin–orbit coupling a gap in r²SCAN+rVV10 is usually too narrow, so it needn't be nearer the real one than the gap without.", "r²SCAN+rVV10 can choose the wrong magnetic order, or give one to a crystal that really has none."], "caution": "The crystal's structure or ground state is in some doubt; see the notes after the results.", "values": {"refractive_index_at_long_wavelengths": 2.88, "electronic_permittivity": 8.32, "refractive_index_at_589_nm": 3.3, "refractive_index_at_589_nm_by_polarisation": {"at 20° from a": 3.18, "at 5° from b": 3.26, "at 38° from c": 3.47}, "birefringence_at_long_wavelengths": 0.151, "birefringence_at_589_nm": 0.291, "abbe_number": null, "onset_of_direct_absorption_at_1_per_μm_eV": 1.81, "onset_above_band_gap_eV": 0.19, "onset_of_direct_absorption_at_10_per_μm_eV": 2.78, "direct_absorption_at_589_nm_per_μm": 5.8, "efficiency_of_an_ideal_solar_cell_0.5_μm_thick_by_direct_absorption_percent": 23.6}, "structure": {"cell": {"a": 7.362, "b": 12.673, "c": 7.426, "beta": 108.82}, "sites": [["Na", "4g", 0, 0.1669, 0], ["Pb", "2c", 0, 0, 0.5], ["Pb", "4h", 0, 0.334, 0.5], ["Np", "2b", 0, 0.5, 0], ["Se", "4i", 0.2657, 0, 0.2449], ["Se", "8j", 0.2353, 0.3431, 0.2305]], "relaxed_in": "r²SCAN+rVV10", "starting_structure": "a calculated one from the Alexandria database"}, "ground_state": {"method": "r²SCAN+rVV10", "program": "dft", "energy_above_hull_meV_per_atom": 0, "magnetic_order": "antiferromagnetic"}, "notes_on_the_results": {"notes": ["Every transition is moved up by 0.64 eV, which makes the least direct gap 1.69 eV, as in HSE06. The band gap in HSE06 is 1.62 eV, and without phonons nothing is absorbed between the two.", "The transition across r²SCAN+rVV10's least direct gap is forbidden or nearly so: its Kane energy 2|p|²/m is under 0.01 eV. The first transition at that point whose mean Kane energy is 1 eV or more lies 1.88 eV higher.", "The polarisations' onsets lie close together: their spread, from where one reaches 1 per μm to where all do, is 0.07 eV.", "Up to 9 eV, the mean ε₂, smoothed by 0.1 eV, has a peak of 18 at 4.9 eV.", "Light of 589 nm lies above the direct gap, so the index there is the real part of a complex one, which we haven't tested and which can change fast with the wavelength. The mean index doesn't rise from 656 nm to 486, where it is 3.28 and 3.26, so it has no Abbe number.", "Sunlight (AM1.5G) offers 24.8 mA/cm² above the band gap of 1.62 eV, of which a film 500 nm thick on a mirror, with no reflection at its front, absorbs 19.5 by direct transitions. With only the radiative loss of a perfect absorber with that gap, a film's efficiency would be 23.6%.", "The remaining notes are on the crystal's structure and ground state.", "The ground state's band edges weren't searched for again with spin–orbit coupling, so its gap with that may be too wide."]}, "run_times": {"this_property": ["HSE06 single point with band energies (24 atoms, 12 k-points, bands at 7 k-points, spin-polarised): 35 min on 32 vCPUs (Intel Xeon).", "PBEsol+U single point, 2 runs (24 atoms, 4 k-points, spin-polarised): 41 s to 14 min each on 4 vCPUs (Intel Xeon).", "PBEsol+U search for the lowest filling of the orbitals (24 atoms, 4 k-points, spin-polarised, light settings): 5.9 min on 16 vCPUs (AMD EPYC).", "HSE06 single point with band energies, with its SCF unconverged, 2 runs (24 atoms, 12 k-points, bands at 7 k-points, spin-polarised): 5.7 to 13 min each on 32 vCPUs (Intel Xeon).", "r²SCAN+rVV10 single point with independent-particle optics, with its SCF unconverged (24 atoms, 75 k-points, 141 empty bands, spin-polarised): 14 min on 16 vCPUs (Intel Xeon).", "r²SCAN+rVV10 single point with independent-particle optics (24 atoms, 75 k-points, 141 empty bands, k·p interpolation between the k-points, spin-polarised): 83 min on 16 vCPUs (Intel Xeon).", "r²SCAN+rVV10 single point with independent-particle optics (24 atoms, 75 k-points, 1 k-point for the optics, 61 empty bands, spin-polarised): 11 min on 32 vCPUs (Intel Xeon).", "Together these used 63 vCPU-hours."]}}